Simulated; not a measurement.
{"formula": "Fe6NiGe6", "space_group": "Immm", "property": "Bader charges", "method": {"name": "r²SCAN, with Bader's analysis of the density", "program": "our DFT code", "known_error": "In our tests on over 100 crystals, our DFT code's and VASP's mean charges of an element differed by 0.01 e in the median, and by about 0.3 e at most, in perchlorates, where our DFT code's match a calculation with all the electrons."}, "notes": ["A Bader charge is not an oxidation state: in a salt it's usually smaller, and in an alloy it also counts how the atoms share the space.", "Our own script averages the atoms' charges, and gives any maximum of the density on a bond between two like atoms of a non-metal or metalloid to those atoms.", "Electrons between the atoms, as in an electride, count as an atom's unless the density has a maximum there.", "The remaining notes are on the crystal's structure and ground state.", "r²SCAN puts the magnetic metals Cr, Fe and Co too low in energy beside many of their compounds, so one that has been made can seem unstable, most of all where that element is among its competing phases.", "r²SCAN can give a metal moments that are too large, or that the real one lacks, and can choose the wrong order."], "values": {"mean_charges_e": {"Fe": 0.18, "Ni": 0.13, "Ge": -0.2}, "mean_basin_volumes_Å3": {"Fe": 11.1, "Ni": 13.1, "Ge": 15.8}}, "structure": {"cell": {"a": 5.014, "b": 8.05, "c": 8.641}, "sites": [["Fe", "4g", 0, 0.2583, 0], ["Fe", "8k", 0.25, 0.25, 0.25], ["Ni", "2b", 0, 0.5, 0.5], ["Ge", "4h", 0, 0.1678, 0.5], ["Ge", "4i", 0, 0, 0.155], ["Ge", "4j", 0.5, 0, 0.3158]], "relaxed_in": "r²SCAN", "starting_structure": "a calculated one from the Alexandria database"}, "ground_state": {"method": "r²SCAN", "program": "our DFT code", "energy_above_hull_meV_per_atom": 120, "magnetic_order": "antiferromagnetic"}, "run_times": {"this_property": ["Our DFT code, r²SCAN single point with Bader charges (26 atoms, 270 k-points, spin-polarised): 2.9 min on 16 vCPUs (Intel Xeon)."]}}